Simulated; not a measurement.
{"formula": "Ga2Se2S", "space_group": "Imm2", "property": "band gap", "method": {"name": "HSE06, without phonons or spin–orbit coupling, but for the values that name the coupling", "program": "dft", "known_error": "In our tests on 150 semiconductors to which it gave 1 to 4 eV, HSE06 missed the measured gap by 0.3 eV on average, and was up to about 1 eV too narrow in ionic ones."}, "notes": ["Coordinates of k are in the reciprocal axes of the conventional cell."], "structure": {"cell": {"a": 3.814, "b": 11.338, "c": 5.476}, "sites": [["Ga", "4d", 0, 0.1564, 0], ["Se", "4d", 0, 0.3428, 0.2193], ["S", "2a", 0, 0, 0.2414]], "relaxed_in": "r²SCAN+rVV10", "starting_structure": "a calculated one, made by putting other elements into a structure from the Materials Project or the Crystallography Open Database and relaxing it with the learned potential PET-OMat"}, "values": {"band_gap_eV": 2.44, "gap_type": "indirect", "valence_top_at": "zone-boundary point k = (0, 1, 0)", "conduction_bottom_at": "Γ", "least_direct_gap_eV": 2.48, "least_direct_gap_at": "Γ", "band_gap_with_spin_orbit_eV": 2.45}, "ground_state": {"method": "r²SCAN+rVV10", "program": "dft", "energy_above_hull_meV_per_atom": 7, "band_gap_eV": 1.81, "magnetic_order": "none"}, "notes_on_the_results": {"notes": ["The gap with spin–orbit coupling is HSE06's, plus the 0.01 eV that the coupling adds to the gap in r²SCAN on this structure."]}, "run_times": {"this_property": ["HSE06 single point with band energies (5 atoms, 72 k-points, bands at 1 k-point): 16 s on 16 vCPUs (AMD EPYC).", "r²SCAN single point, 2 runs (5 atoms): 9 s (72 k-points) and 12 s (320 k-points) on 4 vCPUs (Intel Xeon).", "r²SCAN single point with band energies, 2 runs (5 atoms, 72 k-points): 9 s (bands at 8 k-points) and 11 s (bands at 96 k-points) on 4 vCPUs (Intel Xeon).", "r²SCAN+SOC single point with band energies (5 atoms, 72 k-points, with a search for the band edges over many further k-points): 10 s on 16 vCPUs (Intel Xeon).", "Together these used 9.7 vCPU-minutes.", "Of these, the runs added for a study of the band edges with spin–orbit coupling (methods run: r²SCAN, r²SCAN+SOC) used 5.4 vCPU-minutes.", "A calculation may also rest on runs that weren't added for it."]}}